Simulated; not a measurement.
{"fragment": "SiH4", "formula": "SiH4", "covered_by": "F*, 8 in the cell, or 7.1 a nm²", "face": "Mo(110)", "about": "Part of a network of reactions for the thermal atomic layer deposition of Mo on itself. The slab was cut from the crystal at rev-vdW-DF2's lattice (a = 3.149 Å), and is 6.7 Å thick, with its lowest 50% of atoms held. In rev-vdW-DF2's tests of this slab with Cl, CO and an adatom, a finer k-mesh than the energies' moved an energy of adsorption by up to 0.03 eV (1.5%), a wider cell (where the site was the same) by 0.02 eV (0.8%), and more held layers by 0.02 eV (0.9%), where the percentages are of those energies' mean size. ", "method": "Plane-wave PAW DFT in our DFT code. rev-vdW-DF2 made the structures and vibrations, from starts that learned potentials proposed, and r²SCAN+rVV10, optB88-vdW and RPBE are single points on those structures. optB88-vdW is close kin to rev-vdW-DF2, so their agreement shows little. RPBE has no dispersion, so it binds large fragments too weakly, to the slab and to each other. A star marks what is adsorbed. Energies are electronic, with no zero-point energy unless they say so. PET-MAD ran with D3 dispersion. The slab is Mo64, with its lowest 32 atoms held, in a cell of 1.12 nm² by 25 Å, with a dipole correction. Its k-mesh is 2×2 shifted for structures and 3×3 for energies, which are extrapolated from a Gaussian smearing of 0.2 eV. Each energy had a search for lower electronic states. rev-vdW-DF2's also tested for a magnet, and the other methods have spin only where it found one. In a bond or a structure the slab's atoms are marked (s) and the layer's (l), and z is from the slab's highest atom under the layer alone. Atoms count as bonded within 1.22 times the sum of their covalent radii plus 0.1 Å, and hollows of different stacking aren't told apart. Wavenumbers are with the slab held still, so by the reduced mass the stretch of a bond to one of its atoms is too low, by up to about half where that atom is much the lighter. The layer is held still too, so the stretch of a heavy atom's bond to one of its light atoms can be several times too low. The layer's copies are spectators, and whatever the equation names is added to them. Every structure has that same count, which stay whole on the slab but are arranged anew, and its energy is taken against the layer alone, as its own search arranged it, which needn't be the lowest way. What is added can squeeze the spectators into the rest of a small cell, which can cost more than on a wide face at this coverage. Only a metal atom that is added, bare or in a complex, may bond to spectators, and not if one of its ligands is their like. Any other bond to one counts as another species, and so as another step. Whether such a layer would form, or last at a process's temperature, isn't tested here.", "the_layer_alone_in_rev-vdW-DF2": {"copies_by_their_bonds": {"F to 2 Mo": 8}}, "known_errors": ["Against 9 binding energies of H, O and small molecules on Ru, Rh and Ir, derived from measurements, the mean absolute error was 0.33 eV (29% of the mean size) in rev-vdW-DF2, 0.49 (43%) in r²SCAN+rVV10, 0.33 (29%) in optB88-vdW and 0.29 (25%) in RPBE. In rev-vdW-DF2, all of them were too strong. RPBE's error is mostly that of NH₃ and two alkanes, which it binds too weakly or not at all. In rev-vdW-DF2, 7 differences between them of over 0.2 eV (0.61 on average) were 25% off, and 100% had the right sign. So rev-vdW-DF2 missed our pass mark (0.2 eV and 25%, with differences under 50% off and 85% right in sign). Trends between faces are barely tested. No measured case had a halogen, a precursor or a large ligand, or was on Mo or a compound.", "That check is of clean faces. Among spectators only two values were checked, water's binding among O on Ru and CO's barrier to burning among O on Rh (with 0.44 of a layer, against the measured 0.5), and the mean absolute error was 0.18 eV (20% of the mean size) in rev-vdW-DF2, 0.33 (37%) in r²SCAN+rVV10, 0.18 (21%) in optB88-vdW and 0.27 (30%) in RPBE. These are too few for a pass.", "A lower arrangement may exist. A fragment that is no step's reactant has seldom had such a start.", "Of 161 random states and tops on covered faces, a search twice as long from another seed found one lower by over 0.1 eV for 29 (18%), by 1.12 eV at most, and only a higher one for 25. It found one for 1 of the 2 that had none.", "In 14 random cases with no spin in the narrower cells, VASP's r²SCAN+rVV10 gave the saddles' heights over their two ends within 0.008 eV of this program's on average (1.0% of their mean size), and 0.04 eV at worst."], "search": "The learned potential PET-MAD relaxed 56 starts, and then 32 changes to the lowest. The starts brought the free molecule down onto the layer or into a hole in it, or took its poses from the clean face, so a lower form may lie behind a barrier. Some were set aside, as it broke up (36 starts). Another learned potential relaxed the lowest again. DFT relaxed 5 of the proposed structures.", "reaction": "SiH4(g) → SiH4*", "its_energy_eV": {"covered": {"rev-vdW-DF2": -1.8, "r²SCAN+rVV10": -2.52, "optB88-vdW": -1.55, "RPBE": -0.78, "range": "1.74 eV, 105% of their mean size (0.97 eV without RPBE)", "signs": "agree"}, "clean": {"rev-vdW-DF2": -2.45, "r²SCAN+rVV10": -2.78, "optB88-vdW": -2.26, "RPBE": -1.83}}, "rise_from_the_clean_face_eV": {"rev-vdW-DF2": 0.65, "r²SCAN+rVV10": 0.27, "optB88-vdW": 0.72, "RPBE": 1.04, "range": "0.77 eV, 115% of their mean size (0.45 eV without RPBE)", "signs": "agree"}, "entrance": "PET-MAD pressed the molecule through the layer onto the slab and lifted it off in several ways, and DFT relaxed only the highest point of the lowest one or two, with the height of its centre held and springs that keep its bonds from stretching far, which can raise it. A point whose layer then moved by over 0.8 Å is passed over, so the easiest way in may be lower. It lay 3.3 Å from the slab, and at -0.19 eV against the free molecule in rev-vdW-DF2. So no clear barrier over the gas was seen, but the potential may hide one further in.", "in_rev-vdW-DF2": {"bonded": "Si to 3 Mo; H to 1 Mo (×3)", "bonded_on_the_clean_face": "Si to 3 Mo; H to 1 Mo (×3)", "bonds_to_the_slab_Å": {"Si1–Mo(s)": [2.51, 2.52, 2.62], "H2–Mo(s)": [1.82], "H4–Mo(s)": [1.82], "H5–Mo(s)": [1.87]}, "own_bonds_Å": {"Si1–H2": 1.75, "Si1–H3": 1.49, "Si1–H4": 1.74, "Si1–H5": 1.71}, "bader_charge_e": -0.6, "bader_charges_e": {"Si1": 1.51, "H2": -0.48, "H3": -0.61, "H4": -0.49, "H5": -0.53}, "work_function_eV": {"the_layer_alone": 5.54, "with_it": 4.99}, "wavenumbers_cm-1": "171 212 312 327 343 562 580 650 983 1031 1072 1402 1549 1565 2164", "to_the_nearest_spectators_Å": ["H2–F(l) 3.23", "H4–F(l) 3.40", "H5–F(l) 3.41"], "structure_Å": "Si1 0.00 0.00 1.85; H2 1.20 1.26 1.74; H3 0.15 -0.10 3.32; H4 -0.78 -1.55 1.76; H5 -1.41 0.97 1.84; Mo(s) -0.53 -1.58 -0.04; Mo(s) -1.50 1.07 -0.03; Mo(s) 1.27 1.02 -0.06; F(l) 1.96 4.39 1.44; F(l) -3.62 -3.40 1.49; F(l) -4.38 -0.67 1.45"}, "doubts": ["Some of these results are doubtful; see the notes after them."], "notes_on_the_results": {"doubts": ["In rev-vdW-DF2 1 of 5 starts of SiH4* didn't stay as they were. The lowest of those became SiH3* + H*, 0.18 eV below the given state, which may be short-lived.", "On PET-MAD 36 of 56 starts of SiH4* broke up, so it may split where it reaches the slab, as most of those starts put it in a ready hole in the layer. Its state is only the lowest that stayed whole.", "In rev-vdW-DF2 1 of 2 starts of SiH4* on the clean face didn't stay as they were. The lowest of those became SiH3* + H*, 0.32 eV below the given state, which may be short-lived.", "On PET-MAD 29 of 32 starts of SiH4* on the clean face broke up, so it may split as it lands. Its state is only the lowest that stayed whole."]}, "run_times": ["a search for a fragment's layers with the learned potential PET-MAD (90 atoms): 5,253 s on 16 vCPUs (AMD EPYC).", "anneals by molecular dynamics, and relaxations with a learned potential, and not DFT (72 atoms): 98 s on one shared H100.", "relaxations with a learned potential, and not DFT, 2 runs (72 to 77 atoms): 1 to 2 s each on one shared H100.", "rev-vdW-DF2 relaxation of a slab in our DFT code, 10 runs (72 to 77 atoms): 40 to 694 s each on 16 vCPUs (AMD EPYC, Intel Xeon).", "rev-vdW-DF2 single point on a slab in our DFT code, with a search for lower electronic states, 5 runs (72 to 77 atoms): 29 to 893 s each on 16 vCPUs (AMD EPYC, Intel Xeon).", "a search for a fragment's poses with the learned potential PET-MAD (69 atoms): 153 s on 16 vCPUs (AMD EPYC).", "a search for a fragment's poses among spectators with the learned potential PET-MAD (77 atoms): 476 s on 16 vCPUs (Intel Xeon).", "r²SCAN+rVV10 single point on a slab in our DFT code, with a search for lower electronic states, 3 runs (72 to 77 atoms): 157 to 272 s each on 16 vCPUs (AMD EPYC, Intel Xeon).", "optB88-vdW single point on a slab in our DFT code, with a search for lower electronic states, 3 runs (72 to 77 atoms): 52 to 79 s each on 16 vCPUs (AMD EPYC, Intel Xeon).", "RPBE single point on a slab in our DFT code, with a search for lower electronic states, 3 runs (72 to 77 atoms): 39 to 105 s each on 16 vCPUs (AMD EPYC, Intel Xeon).", "rev-vdW-DF2 force constants of an adsorbate by finite differences in our DFT code (77 atoms): 528 s on 16 vCPUs (Intel Xeon).", "rev-vdW-DF2 relaxation with a molecule's height held in our DFT code, with the learned potential PET-MAD choosing the steps, 2 runs (77 atoms): 126 to 211 s each on 16 vCPUs (Intel Xeon)."]}